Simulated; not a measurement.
{"formula": "Gd3Ga5O12", "space_group": "Ia-3d", "property": "pair of antisites", "of": {"defect": "Ga and Gd on each other's sites", "charge": 0}, "method": {"name": "r²SCAN supercell, relaxed in a fixed cell", "program": "dft", "known_error": "It wasn't checked against measurement; in seven tests a larger cell changed it by up to 0.34 eV, and may change it by more where the two atoms aren't neighbours or leave their sites."}, "notes": ["Two nearby atoms of unlike elements, from among Ga and Gd, were exchanged in an antiferromagnetic supercell of 80 atoms that repeats every 10.7 Å, and all atoms were relaxed in the fixed cell.", "Only the neutral defect was calculated, though in a crystal with a gap a charged one may cost less.", "An element's sites are numbered in the order in which the structure lists them.", "The remaining notes are on the crystal's structure and ground state.", "The gap in r²SCAN is typically 20 to 30% too narrow, by our tests.", "r²SCAN can choose the wrong magnetic order, or give one to a crystal that really has none."], "caution": "The crystal's structure or ground state is in some doubt; see the notes after the results.", "values": {"energy_to_exchange_two_nearby_atoms_eV": 2.94}, "structure": {"cell": {"a": 12.376}, "sites": [["Gd", "24c", 0.125, 0, 0.25], ["Ga", "16a", 0, 0, 0], ["Ga", "24d", 0.375, 0, 0.25], ["O", "96h", 0.0286, 0.0539, 0.6493]], "relaxed_in": "r²SCAN", "starting_structure": "a measured one from the Crystallography Open Database"}, "ground_state": {"method": "r²SCAN", "program": "dft", "energy_above_hull_meV_per_atom": 0, "magnetic_order": "antiferromagnetic", "kind_of_order_is_decided_in_this_method": false}, "notes_on_the_results": {"notes": ["The cheapest pair is Ga1–Gd (3.46 Å), whose exchange takes 2.94 eV.", "The mean distance to the atoms that were nearest to each site goes from 2.00 to 2.24 Å with Gd on Ga1's site (6 O) and from 2.42 to 2.42 Å with Ga on Gd's site (8 O, which end at 1.95 to 3.35 Å). The distances that shorten by 0.4 Å or more, to under 3.6 Å, are 2 Ga–O from 2.47 to 1.96 Å, 1 Ga–Ga from 3.46 to 3.04 Å, 1 Ga–Ga from 3.79 to 3.19 Å, 1 Ga–Ga from 3.79 to 3.31 Å, 1 Ga–O from 3.98 to 3.34 Å, 1 Ga–O from 3.98 to 3.46 Å and 2 more, which may include new bonds. One Ga atom moves by 0.8 Å.", "The exchanged atoms' moments: Gd +6.8 μB, against +6.9 on its own site. Each is counted in a sphere whose size follows the atom's shortest bond, so part of a change can come from that. The crystal's gap in r²SCAN is 4.05 eV, and the swap leaves no level deep in it, and no free electrons or holes. Its filled levels lie up to about 0.3 eV above the valence band.", "A learned potential (PET-OMat) gave DFT its first guesses. It also pushed the atoms around this pair to look for other minima, and the lowest that it reached in that way led DFT to a higher form. Also relaxed: another Ga1–Gd (3.46 Å), at the same energy; a third Ga1–Gd (3.46 Å), at the same energy; a fourth Ga1–Gd (3.46 Å) from its first guess, at the same energy; Ga1–Gd (3.46 Å) from a pushed guess, 0.17 eV higher; a fourth Ga1–Gd (3.46 Å) from a pushed guess, 0.17 eV higher; Ga2–Gd (3.09 Å), 1.03 eV higher. Further pairs were relaxed only with that potential, which puts another Ga2–Gd (3.09 Å), a third Ga2–Gd (3.09 Å), Ga2–Gd (3.79 Å) and 2 more higher, though it can misrank them.", "The remaining notes are on the crystal's structure and ground state.", "The magnetic order is undecided, since the lowest states are too close to rank with confidence.", "The gap depends on the order: in r²SCAN and on the same k-points, another state, with a net moment of 7.0 μB per formula unit, has a gap that is 0.07 eV narrower."]}, "run_times": {"this_property": ["The learned potential PET-OMat, relaxations of a supercell with an antisite pair (80 atoms, 10 defect positions): 78 s on 16 vCPUs (AMD EPYC).", "r²SCAN relaxation in a fixed cell, 8 runs (80 atoms, 2×2×2 k-mesh, spin-polarised): from 86 s (5 steps) to 3.1 min (6 steps) on 16 vCPUs (AMD EPYC), summing to 16 min.", "r²SCAN single point, 13 runs (80 atoms, spin-polarised): from 30 s (2×2×2 k-mesh) to 3.0 min (3×3×3 k-mesh) on 16 vCPUs (AMD EPYC), summing to 19 min.", "Together these used 9.6 vCPU-hours.", "Its runs, timed or not, include those on the perfect crystal."]}}